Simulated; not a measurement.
{"formula": "CuAlO2", "space_group": "R-3m", "property": "point defect", "of": {"defect": "Cl on O's site"}, "method": {"name": "HSE06 supercell at one k-point, with the atoms held where r²SCAN left them after a search in PBEsol, and corrected for its size", "program": "VASP 6.6.1, with our DFT code for the band gap and the permittivities, and pydefect 0.10.1 for the correction", "known_error": "Twenty donors' levels were 0.13 eV from measured ones on average, but the eight deeper than 0.1 eV were 0.3 off and the worst 1.2."}, "notes": ["Charges from +1 to −1 were calculated, in a supercell of 80 atoms whose images lie 9.9 Å apart. There, at one mean-value k-point, away from Γ, VASP relaxed eight defect structures with PBEsol, and then, with r²SCAN, the best at each charge that the defect held. A relaxation stops, often at its first step in the second functional, once it is predicted to gain under 4 meV more in the first or 8 meV in the second, and that gain is counted. One that runs out of steps may have up to 50 meV left. The size correction (after Kumagai and Oba) uses a static permittivity of 6.7 to 10.2 by axis.", "Only the nearest neighbours are listed, so longer bonds may be left out.", "The remaining notes are on the crystal's structure and ground state.", "r²SCAN puts Cu's and Ag's filled d levels too high, so such a compound's gap is typically 0.8 to 1.5 eV too narrow, and can close."], "caution": "Some of these results are doubtful; see the notes after them.", "values": {"host_band_gap_eV": 3.48, "stable_charges": [1, 0], "transition_levels": [{"charges": "+1/0", "above_valence_band_eV": null, "below_conduction_band_eV": null}]}, "structure": {"cell": {"a": 2.845, "c": 16.943}, "sites": [["Cu", "3a", 0, 0, 0], ["Al", "3b", 0, 0, 0.5], ["O", "6c", 0, 0, 0.1098]], "relaxed_in": "r²SCAN", "starting_structure": "a calculated one from the Materials Project"}, "ground_state": {"method": "r²SCAN", "program": "our DFT code", "energy_above_hull_meV_per_atom": 0, "magnetic_order": "none"}, "notes_on_the_results": {"notes": ["VASP then ran HSE06 on two of the defect's structures and on the perfect cell, with the atoms held. Those are the states that were stable in r²SCAN or might become so, and the hybrid hasn't tested any other charge. The valence-band top is the perfect cell's highest level, moved by r²SCAN's step from its k-point to the true top, and the gap of 3.5 eV is HSE06's by our DFT code.", "A carrier is widely spread in the hybrid. In so small a cell its exchange with itself and the size correction then make its level too deep, so that isn't settled.", "As the Fermi level rises through the gap, the defect's charge goes from +1 to 0. (+1/0) isn't settled, and came out 3.14 eV above the valence-band top and 0.34 eV below the conduction-band bottom. No negative state was found to be stable in the gap.", "Counting from the valence-band top, the study from r²SCAN's energies, in the same gap, has (+1/0) shallow, about 0.12 eV from the conduction-band bottom by a hydrogen-like model.", "At a charge of +1, it has 1 Cu at 1.95 Å and 3 Al at 2.28 Å, where O had 1 Cu at 1.86 Å and 3 Al at 1.90 Å, and lies 0.3 Å off the site. At a charge of 0, with one unpaired electron, it has 1 Cu at 2.09 Å and 3 Al at 2.31 to 2.40 Å, where O had 1 Cu at 1.86 Å and 3 Al at 1.90 Å, and lies 0.5 Å off the site, and one Cu atom has moved 1.1 Å off its site.", "At a charge of 0 a carrier has a wide orbital, which in so small a cell gains up to 0.17 eV too much by exchange with itself, so it may be bound that much less.", "At a charge of −1 the extra electrons spread widely from each of the search's usual starting structures that settled in PBEsol, whose conduction band lies too low. So four distorted starting structures were relaxed again at a k-point where that band lies 0.49 eV higher. None gave a settled structure with those electrons localised in the gap. A DX centre isn't ruled out.", "HSE06 often makes so wide a gap too narrow, by a few tenths of an eV or, in the widest, by over 2 eV, so levels may lie further from one edge or both than is given, and one just inside the true gap may be missed."]}, "run_times": {"this_property": ["Our DFT code, r²SCAN single point (4 atoms, 256 k-points): 4 s on 4 vCPUs (Intel Xeon).", "Our DFT code, HSE06 single point with band energies (4 atoms, 256 k-points, bands at 5 k-points): 23 s on 16 vCPUs (AMD EPYC).", "Our DFT code, r²SCAN single point with band energies (4 atoms, 500 k-points, bands at 4 k-points): 5 s on 4 vCPUs (AMD EPYC).", "Our DFT code, r²SCAN DFPT Γ-point phonons, permittivity and Born charges with their ground state (4 atoms, 400 k-points, further k-points of its own for the field's response): 13 s on 4 vCPUs (AMD EPYC).", "pydefect, finite-size charge corrections, 8 runs: 2 to 3 s each on 4 vCPUs, summing to 17 s.", "Its runs, timed or not, include those on the perfect crystal, and the semilocal search for the defect's structures."]}}